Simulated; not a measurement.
{"formula": "MoRu7", "space_group": "P-6m2", "property": "vacancy", "of": {"defect": "Mo vacancy", "ends_as": "Ru on Mo's site beside a vacancy of Ru", "charge": 0}, "method": {"name": "r²SCAN supercell, relaxed in a fixed cell", "program": "dft", "known_error": "In 25 pure metals the vacancy's energy was 0.3 eV from the measured one on average and up to 1.1 eV off; no alloy or metallic compound was checked, and of magnetic compounds only two oxides, whose O vacancies were 0.3 and 0.9 eV too high."}, "notes": ["It is in a supercell of 48 atoms that repeats every 9.4 Å.", "In the compound the chemical potential of Mo is at most its element's, and wherever it is lower, the vacancy costs less by as much."], "structure": {"cell": {"a": 5.436, "c": 4.293}, "sites": [["Mo", "1a", 0, 0, 0], ["Ru", "1d", "1/3", "2/3", 0.5], ["Ru", "3j", 0.497, 0.503, 0], ["Ru", "3k", 0.8311, 0.1689, 0.5]], "relaxed_in": "r²SCAN", "starting_structure": "an ordered model of a disordered alloy, made by putting other elements into a structure from the Materials Project or the Crystallography Open Database and relaxing it with the learned potential PET-OMat"}, "values": {"formation_energy_with_its_atom_put_in_its_element_eV": 3.09, "the_same_with_no_atom_moved_eV": 3.97, "element_as": "bcc Mo (space group Im-3m)", "change_of_net_moment_muB": 0.0}, "ground_state": {"method": "r²SCAN", "program": "dft", "energy_above_hull_meV_per_atom": 0, "magnetic_order": "none"}, "notes_on_the_results": {"notes": ["Relaxing moves the nearest atoms: 12 Ru by up to 2.71 Å inwards. One Ru atom moves into the empty site and leaves its own, so the defect is an antisite beside a vacancy of Ru. The distances that shorten by 0.4 Å or more, to under 3.6 Å, are 2 Ru–Ru from 3.80 to 2.65 Å, 4 Ru–Ru from 4.70 to 2.69 Å and 1 Ru–Ru from 5.44 to 2.71 Å.", "A learned potential (PET-OMat) gave DFT its first guess, and found no other low minimum by pushing the atoms around this vacancy. The potential also relaxed nearby atoms of other elements into the empty site. Only its lowest result was a further starting structure for DFT, with one Ru moved in from 2.7 Å away. That led to the lowest form. A form with the site still empty could persist behind a barrier, which wasn't calculated. Such a search can miss a still lower form. Also relaxed: the same site from its first guess, 0.71 eV higher (its largest move is Ru's 0.07 Å)."]}, "run_times": {"this_property": ["The learned potential PET-OMat, relaxations of a supercell with a vacancy (47 atoms, 1 defect position): 30 s on 16 vCPUs (AMD EPYC).", "r²SCAN relaxation in a fixed cell, 3 runs (3×3×3 k-mesh): from 21 s (47 atoms, 5 steps) to 47 s (48 atoms, 4 steps) on 16 vCPUs, summing to 1.8 min.", "r²SCAN single point, 7 runs: from 6 s (8 atoms, 162 k-points) to 19 min (47 atoms, 3×3×3 k-mesh, spin-polarised) on 4 vCPUs, summing to 33 min.", "r²SCAN single point, 2 runs (47 atoms, 6×6×6 k-mesh): 71 s to 4.5 min each on 16 vCPUs.", "Together these used 4.3 vCPU-hours.", "Its runs, timed or not, include those on the perfect crystal, but not any shared ones behind its element's energy.", "Besides those, the learned potential PET-OMat, relaxations with an atom of another element moved into the empty site: 5 min on 16 vCPUs (AMD EPYC), for 64 vacancies at once."]}}